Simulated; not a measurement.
{"formula": "Ta2Si", "space_group": "I4/mcm", "property": "phonon spectrum", "method": {"name": "harmonic phonons by finite displacements in r²SCAN", "program": "The DFT code for the forces and phonopy 4.13 for the dynamical matrices, with our own scripts for the force constants, their interpolation and the sums", "known_error": "In our tests on crystals that r²SCAN makes metals without moments, the entropy at 298 K was typically 2% from the measured one and at worst 13% too low (13 crystals), the highest optical frequency at Γ, without any longitudinal shift, typically 4% and at worst 14% (14), and the zone's boundary wasn't tested. Those tests had phonopy's usual interpolation, and not this one, which hasn't been tested against measurement. It's least sure for the softest sound waves, which it can make too stiff or too soft, and so for the displacements, above all in layers, chains or molecules."}, "notes": ["The force constants are from frozen waves at 4 distinct wavevectors, on a superlattice that is at least 10 Å across.", "The electrons are smeared by 0.15 eV, which weakens any anomaly that comes from the Fermi surface.", "The sums over the modes are given whether or not the crystal survives to each temperature, and leave out anharmonicity, thermal expansion and the electrons' part.", "The k-points can move a metal's low modes far: in our tests a denser mesh raised one by half in one metal, and made a large imaginary one real in another.", "An instability that the Fermi surface causes between the calculated wavevectors could be missed, as could a weak one to a uniform strain.", "The Debye temperature is that of a Debye spectrum with the same mean frequency, and can lie far from the usual one, which rests on the sound waves.", "Wavevectors q are in the reciprocal axes of the conventional cell.", "The values leave out spin–orbit coupling."], "values": {"has_imaginary_modes": false, "highest_frequency_cm-1": 446, "optical_frequencies_at_gamma_cm-1": [109, 118, 118, 120, 120, 162, 166, 170, 174, 314, 408, 408, 425, 425, 436], "frequencies_at_zone_boundary_cm-1": {"q = (1/2, 1/2, 0)": [64, 90, 107, 116, 123, 127, 146, 150, 155, 160, 160, 164, 312, 405, 408, 410, 416, 442], "q = (1/2, 0, 1/2)": [101, 101, 107, 107, 130, 130, 146, 146, 152, 152, 162, 162, 386, 386, 407, 407, 410, 410], "q = (0, 0, 1)": [106, 106, 118, 118, 135, 146, 146, 148, 150, 157, 158, 168, 309, 396, 396, 412, 412, 446]}, "dispersion_cm-1": {"(ζ, 0, 0)": {"ζ = 0": [0, 0, 0, 109, 118, 118, 120, 120, 162, 166, 170, 174, 314, 408, 408, 425, 425, 436], "ζ = 1/4*": [49, 49, 64, 114, 114, 125, 126, 129, 154, 166, 167, 172, 314, 407, 408, 421, 422, 437], "ζ = 1/2*": [84, 85, 109, 112, 124, 134, 135, 144, 145, 159, 162, 167, 312, 404, 405, 414, 418, 441], "ζ = 3/4*": [102, 107, 113, 115, 135, 137, 145, 149, 154, 157, 159, 161, 310, 399, 399, 412, 413, 445], "ζ = 1": [106, 106, 118, 118, 135, 146, 146, 148, 150, 157, 158, 168, 309, 396, 396, 412, 412, 446]}, "(ζ, ζ, 0)": {"ζ = 0": [0, 0, 0, 109, 118, 118, 120, 120, 162, 166, 170, 174, 314, 408, 408, 425, 425, 436], "ζ = 1/8*": [26, 36, 52, 110, 118, 121, 121, 127, 158, 166, 168, 173, 314, 408, 408, 423, 423, 437], "ζ = 1/4*": [47, 67, 94, 103, 121, 128, 130, 141, 147, 162, 165, 171, 314, 407, 408, 418, 420, 439], "ζ = 3/8*": [60, 91, 94, 119, 120, 132, 141, 144, 155, 156, 161, 169, 313, 405, 408, 412, 417, 441], "ζ = 1/2": [64, 90, 107, 116, 123, 127, 146, 150, 155, 160, 160, 164, 312, 405, 408, 410, 416, 442]}, "(0, 0, ζ)": {"ζ = 0": [0, 0, 0, 109, 118, 118, 120, 120, 162, 166, 170, 174, 314, 408, 408, 425, 425, 436], "ζ = 1/4*": [59, 59, 83, 113, 113, 114, 128, 128, 147, 168, 169, 175, 338, 407, 407, 421, 421, 423], "ζ = 1/2*": [96, 96, 110, 110, 124, 134, 134, 140, 140, 154, 172, 173, 385, 387, 403, 403, 415, 415], "ζ = 3/4*": [106, 106, 115, 115, 138, 139, 140, 147, 147, 154, 167, 170, 335, 398, 398, 412, 412, 430], "ζ = 1": [106, 106, 118, 118, 135, 146, 146, 148, 150, 157, 158, 168, 309, 396, 396, 412, 412, 446]}}, "density_of_states": {"bin_width_cm-1": 25, "percent_of_modes": [0, 0, 2, 6, 18, 20, 21, 0, 0, 0, 0, 0, 2, 1, 1, 2, 23, 3]}, "mean_frequency_cm-1": 221, "mean_frequency_by_element_cm-1": {"Ta": 137, "Si": 387}, "debye_temperature_of_the_mean_frequency_K": 424, "widest_gap_cm-1": 134, "branch_groups": [{"branches": 12, "range_cm-1": [0, 175], "kinetic_energy_percent": {"Ta": 98}}, {"branches": 6, "range_cm-1": [309, 446], "kinetic_energy_percent": {"Si": 96}}], "zero_point_energy_meV_per_atom": 41.1, "vibrational_free_energy_meV_per_atom": {"50 K": 41, "100 K": 38, "200 K": 22, "298 K": -3, "600 K": -122, "1000 K": -338}, "vibrational_entropy_J_per_K_mol_atoms": {"50 K": 2.3, "100 K": 9.0, "200 K": 20.6, "298 K": 29.0, "600 K": 45.4, "1000 K": 57.9}, "isochoric_heat_capacity_J_per_K_mol_atoms": {"50 K": 6.0, "100 K": 13.3, "200 K": 19.8, "298 K": 22.2, "600 K": 24.2, "1000 K": 24.7}, "isochoric_specific_heat_at_298_K_J_per_g_K": 0.171, "mean_on_site_force_constant_N_per_m": {"Ta": 226, "Si": 255}, "rms_displacement_along_one_axis_at_298_K_Å": {"Ta": 0.053, "Si": 0.056}, "rms_displacement_along_one_axis_at_0_K_Å": {"Ta": 0.027, "Si": 0.041}, "rms_displacement_by_axis_at_298_K_Å": {"Ta": {"c": 0.054, "perpendicular to c": 0.053}, "Si": {"c": 0.055, "perpendicular to c": 0.057}}}, "measured": ["Measured: standard entropy 105.44 J/(mol K) (298 K).", "Measured: standard entropy 105.5 J/(mol K) (298 K)."], "structure": {"cell": {"a": 6.169, "c": 5.048}, "sites": [["Ta", "8h", 0.1636, 0.6636, 0], ["Si", "4a", 0, 0, 0.25]], "relaxed_in": "r²SCAN", "starting_structure": "a calculated one from the Materials Project"}, "ground_state": {"method": "r²SCAN", "program": "dft", "energy_above_hull_meV_per_atom": 0, "magnetic_order": "none"}, "notes_on_the_results": {"notes": ["For the interpolation, each force constant is shared among its pair's periodic images, with weights that fall as the seventh power of their distance, and the shares are then adjusted to meet Born and Huang's conditions of rotational invariance and zero stress. That leaves the modes at the superlattice's own wavevectors as they were calculated.", "The zone's boundary is listed only where a wave doubles the cell. The softest mode there has 89% of its kinetic energy on Ta and 11% on Si, and moves the atoms mostly perpendicular to c.", "The dispersion's lines are in the reciprocal axes of the conventional cell, and run from Γ up to the wave that doubles the primitive cell. A point with * is interpolated, which is least sure for the lowest branches, and can make a real mode imaginary, or an imaginary one real.", "The remaining notes are on the crystal's structure and ground state.", "Spin–orbit coupling takes the ground state's density of states at the Fermi level from 0.47 to 0.37 per eV per atom."]}, "run_times": {"this_property": ["r²SCAN single point (6 atoms, 10×10×10 k-mesh): 12 s on 4 vCPUs (Intel Xeon).", "r²SCAN single point, 14 runs: from 8 s (6 atoms, 10×10×10 k-mesh) to 45 s (12 atoms, 500 k-points) on 16 vCPUs, summing to 6.0 min.", "phonopy, phonon spectrum and thermal properties from given force constants (6 atoms): 2 s on 4 vCPUs (AMD EPYC).", "phonopy, phonon spectrum and thermal properties from given force constants (6 atoms): 3 s on 1 vCPU (Intel Xeon).", "phonopy, phonon density of states from given force constants (6 atoms): 1 s on 1 vCPU (Intel Xeon).", "phonopy, phonon dispersion from given force constants (6 atoms): 1 s on 1 vCPU (Intel Xeon).", "Together these used 97 vCPU-minutes."]}}